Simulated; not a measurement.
{"formula": "Cu2ZnSiTeSe3", "space_group": "Cm", "property": "spontaneous polarisation and its reversal", "method": {"name": "r²SCAN, with a search for a non-polar structure from which the Berry phase could be followed, at 0 K", "program": "The DFT code, with our own scripts for that search", "known_error": "The error of these figures isn't known, since our tests against measurement counted no such run."}, "notes": ["Of four far references that were found, DFT was given only the one that a learned potential, PET-OMat, chose after relaxing each itself. No value here is the potential's.", "References were sought only in the crystal's primitive cell. An antipolar order that needs a larger cell wasn't tried, and could lie far lower, even below the crystal.", "The search can miss a real ferroelectric, as in our tests it did NaNO₂, which reverses by turning its groups.", "The values leave out spin–orbit coupling.", "The remaining notes are on the crystal's structure and ground state.", "r²SCAN puts Cu's and Ag's filled d levels too high, so such a compound's gap is typically 0.6 to 1.1 eV too narrow, and can close."], "caution": "Some of these results are doubtful; see the notes after them.", "values": {"spontaneous_polarisation_μC_per_cm2": null, "switching_barrier_upper_bound_meV_per_atom": null, "polar_well_depth_upper_bound_meV_per_atom": null, "ideal_switching_field_upper_bound_MV_per_cm": null}, "structure": {"cell": {"a": 8.013, "b": 7.932, "c": 6.888, "beta": 124.97}, "sites": [["Cu", "4b", 0, 0.2351, 0], ["Zn", "2a", 0.4957, 0, 0.4789], ["Si", "2a", 0.9779, 0, 0.4797], ["Te", "2a", 0.3614, 0, 0.7488], ["Se", "2a", 0.873, 0, 0.7303], ["Se", "4b", 0.3649, 0.264, 0.2343]], "relaxed_in": "r²SCAN", "starting_structure": "a calculated one from the Open Quantum Materials Database"}, "ground_state": {"method": "r²SCAN", "program": "dft", "energy_above_hull_meV_per_atom": 30, "magnetic_order": "none"}, "notes_on_the_results": {"notes": ["This run failed a check, so its figures are only in these notes, as calculated, and aren't given as values. The non-polar structure that was found is so distant that, without a firm path to it, it says little of the polar well.", "No polarisation or barrier is given. The reference is a non-polar structure halfway to the reversed crystal, but it has no gap, or one under 0.15 eV, in r²SCAN (whose gaps are usually too narrow). Each atom is taken straight to a nearby place of its kind in the reversed copy, so routes on which a group turns far, and most on which layers slide, aren't tried.", "Relaxed with its symmetry held, the reference has space group P-1, and came out 498 meV per atom above the crystal.", "With its own axes and origin, it has a = 5.288 Å, b = 5.47 Å, c = 7.101 Å, alpha = 102.53°, beta = 102.17° and gamma = 90.3°, with Cu at 1a (0, 0, 0), Cu at 1e (0.5, 0.5, 0), Zn at 1f (0.5, 0, 0.5), Si at 1g (0, 0.5, 0.5), Te at 1b (0, 0, 0.5), Se at 1h (0.5, 0.5, 0.5) and Se at 2i (0.0987, 0.606, 0.8809).", "The reference lies so high that it says little of how firmly the crystal is polar, and no depth is given for the polar well.", "The search found only far references, which take a large shear, or a shift of over 1.2 Å for some atom or 0.56 Å as a root mean square. A real crystal may well not switch by so long a route."]}, "run_times": {"this_property": ["The learned potential PET-OMat, screening of polarisation-switching paths (8 atoms, 4 paths): 30 s on 4 vCPUs (AMD EPYC).", "r²SCAN relaxation, 2 runs (8 atoms): 28 s (216 k-points, 8 steps) and 33 s (120 k-points, 16 steps) on 16 vCPUs (AMD EPYC).", "r²SCAN single point (8 atoms, 540 k-points): 24 s on 16 vCPUs (AMD EPYC).", "Together these used 25 vCPU-minutes."]}}